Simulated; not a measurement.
{"formula": "Ti2Ir3In2", "space_group": "R-3m", "property": "optical response and colour of a metal", "method": {"name": "r²SCAN", "program": "dft", "known_error": "In our tests on 21 metals, its reflectance near 633 nm missed the measured one by 4 percentage points in the median, but by 19 to 28 in copper, TiN and AuAl₂, and in an earlier test by 38 in VN."}, "notes": ["The spectrum is that of independent particles, without local fields or spin–orbit coupling. The free electrons' damping isn't calculated, but taken as 0.1 eV. The transitions between bands are smeared by 0.1 eV, and their lifetimes, which would smooth peaks and dips, are left out.", "A reflectance is a flat surface's at normal incidence, and the colour is that of its mirror reflection in daylight. They and ε are means over polarisations. The film is free-standing and has that mean ε, and the sunlight is AM1.5G. The sphere is far smaller than the wavelength, and a value for a range is a mean over photon energy.", "The lowest plasmon is taken as the first energy at which ε₁ rises through zero with an ε₂ under 2, or under 5 if that zero is sharp. The strongest peak of energy loss can lie far higher. Over 8 eV ε₁ often grazes zero, so the plasmon can be many eV wide, and another zero could have counted. Its energy hasn't been tested against measurement."], "values": {"unscreened_plasma_energy_of_free_electrons_eV": 3.63, "least_unscreened_plasma_energy_over_polarisations_eV": 3.44, "polarisation_of_plasmon_and_onset": "along c", "lowest_plasmon_eV": 13.5, "interband_onset_eV": null, "reflectance_percent": {"450 nm": 50, "550 nm": 46, "633 nm": 47, "650 nm": 47}, "permittivity_at_633_nm": {"ε1": 13, "ε2": 17}, "interband_ε2": {"0.5 eV": 27, "0.75 eV": 22, "1 eV": 21, "1.25 eV": 17, "1.5 eV": 15, "2 eV": 17, "3 eV": 23, "5 eV": 11}, "colour_CIELAB": {"L*": 74, "a*": 2, "b*": -4, "C*": 4}, "sunlight_absorbed_by_an_opaque_piece_percent": 51, "daylight_through_a_10_nm_film_percent": 24, "width_of_hyperbolic_range_eV": 0.0, "absorption_of_a_small_sphere_in_water_um2_per_um3": {"400 to 700 nm": 8.2, "700 to 1350 nm": 4.6}, "mean_interband_ε2_from_800_to_2500_nm": 20}, "structure": {"cell": {"a": 4.392, "c": 21.775}, "sites": [["Ti", "6c", 0, 0, 0.3795], ["Ir", "3a", 0, 0, 0], ["Ir", "6c", 0, 0, 0.261], ["In", "6c", 0, 0, 0.1298]], "relaxed_in": "r²SCAN", "starting_structure": "a guess, made by putting other elements into another crystal's structure, and relaxing or resizing it with learned potentials"}, "ground_state": {"method": "r²SCAN", "program": "dft", "energy_above_hull_meV_per_atom": 0, "magnetic_order": "none"}, "notes_on_the_results": {"notes": ["The free electrons' plasma energy is 3.63 eV (3.4 across c and 4.0 along c). The plasmon is given for light polarised along c, where the crystal conducts best. That polarisation's ε₁ first rises through zero at 0.78 eV, but with an ε₂ of 33 that is too damped to count as a plasmon. The lowest zero that is sharp, or has little loss, is the plasmon at 13.50 eV.", "Up to 8 eV, the mean ε₂ of the transitions between bands has a local peak of 25 at 3.2 eV. For light polarised along c, the ε₂ of the transitions between bands is already over 1 at 0.3 eV, the lowest energy that is looked at, so no onset is given. A clear window, in which it stays under 1 just above the plasmon, is looked for only where the plasmon lies under 5 eV.", "At 633 nm, depending on the polarisation, it reflects 48% across c and 46% along c, a contrast of 2 points.", "Between 0.5 and 5 eV, a small sphere of it in water absorbs with its most prominent peak at 1.10 eV, where its cross-section for each volume is 4.8 μm² per μm³ and ε is 6.8 + 13i for the polarisation that absorbs most. By 5 eV that cross-section has risen further, to 47. The sphere's plasmon needs ε₁ near −3.5 and a small ε₂.", "From 1.36 eV to 1.67 eV, ε₁ is negative for one polarisation and positive for another, and that is the widest of several such stretches. But to count as hyperbolic it has to be larger in size than ε₂ in both, and no such range is 0.05 eV wide. Within that stretch it comes nearest at 1.56 eV, where ε is 19 + 13i across c and −1.7 + 22i along c."]}, "run_times": {"this_property": ["r²SCAN single point with independent-particle optics (7 atoms, 500 k-points, 62 empty bands, k·p interpolation between the k-points): 27 min on 4 vCPUs (AMD EPYC)."]}}